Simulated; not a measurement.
{"formula": "TlInF6", "space_group": "P-31c", "property": "effective masses", "method": {"name": "r²SCAN without spin–orbit coupling or phonons, as the bare bands' conductivity masses, averaged over each edge's carriers at 300 K", "program": "The DFT code and BoltzTraP2 26.3.1", "known_error": "We have no test on bands as narrow as its holes', whose masses depend strongly on the functional, and whose real carriers often hop as small polarons, while in our tests the electrons' masses of 12 semiconductors were 8% off HSE06's."}, "notes": ["A carrier's mass is the harmonic mean over directions.", "The distance to the next band is the least at one k-point, among the states within 0.1 eV of the edge.", "Spin–orbit coupling on its heavy atoms can change the masses markedly.", "The remaining notes are on the crystal's structure and ground state.", "The gap of a halide in r²SCAN is typically 25 to 35% too narrow, by our tests."], "values": {"electron_mass_mₑ": 0.5, "electron_masses_by_direction_mₑ": {"in the ab plane": 0.52, "along c": 0.47}, "electron_density_of_states_mass_mₑ": 0.49, "effective_density_of_conduction_states_at_300_K_per_cm3": 8.7e+18, "conduction_bottom_at": "Γ", "distance_to_the_next_conduction_band_eV": 1.33, "hole_mass_mₑ": 4.0, "hole_masses_by_direction_mₑ": {"in the ab plane": 4.9, "along c": 3.0}, "hole_density_of_states_mass_mₑ": 11, "effective_density_of_valence_states_at_300_K_per_cm3": 9.1e+20, "valence_top_at": "Γ", "distance_to_the_next_valence_band_eV": 0.0}, "structure": {"cell": {"a": 5.223, "c": 10.137}, "sites": [["Tl", "2b", 0, 0, 0], ["In", "2c", "1/3", "2/3", 0.25], ["F", "12i", 0.0184, 0.3414, 0.1281]], "relaxed_in": "r²SCAN", "starting_structure": "a calculated one from the Alexandria database"}, "ground_state": {"method": "r²SCAN", "program": "dft", "energy_above_hull_meV_per_atom": 24, "magnetic_order": "none"}, "notes_on_the_results": {"notes": ["Two bands meet at the valence top, to within 5 meV."]}, "run_times": {"this_property": ["r²SCAN single point with band energies (16 atoms, 48 k-points, bands at 35 k-points): 15 s on 4 vCPUs (Intel Xeon).", "r²SCAN single point with band energies, 4 runs (16 atoms, 48 k-points): from 11 s (bands at 249 k-points) to 37 s (bands at 320 k-points) on 16 vCPUs (Intel Xeon), summing to 92 s.", "BoltzTraP2, band interpolation and Boltzmann transport (16 atoms, 11 bands, 460 irreducible k-points): 7 s on 4 vCPUs (AMD EPYC).", "Together these used 26 vCPU-minutes."]}}